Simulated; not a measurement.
{"formula": "MnS2O6F2", "space_group": "P-3", "property": "quasiparticle band gap", "method": {"name": "G₀W₀ from r²SCAN, without phonons or spin–orbit coupling, but for the values that name the coupling", "program": "VASP 6.6.1", "known_error": "In our tests on 16 magnetic insulators of 3d metals, G₀W₀ from r²SCAN missed the measured gap, mostly an optical one, by 0.35 eV on average and by 1.1 at worst, and was usually too narrow."}, "notes": ["The d orbitals of Mn are filled as in the ground state, but neither r²SCAN nor G₀W₀ has a U.", "Whether the gap is direct is judged in the zone of the magnetic cell, which is twice as large as the crystal's primitive cell and folds its bands.", "Excitations within a partly filled d shell can absorb light far below this gap.", "VASP gives the quasiparticle levels, in the ground state's magnetic order, and our own scripts extrapolate them in k-points and basis and interpolate them between k-points.", "The remaining notes are on the crystal's structure and ground state.", "r²SCAN+U+rVV10 can choose the wrong magnetic order, or give one to a crystal that really has none."], "structure": {"cell": {"a": 5.104, "c": 6.683}, "sites": [["Mn", "1a", 0, 0, 0], ["S", "2d", "1/3", "2/3", 0.2391], ["O", "6g", 0.0769, 0.3755, 0.188], ["F", "2d", "1/3", "2/3", 0.4723]], "relaxed_in": "r²SCAN+U+rVV10 (U = 1.7 eV on Mn)", "starting_structure": "a guess, made by putting other elements into another crystal's structure, and relaxing or resizing it with learned potentials"}, "values": {"band_gap_eV": 7.8, "gap_type": "indirect, but nearly direct", "least_direct_gap_eV": 7.88, "numerical_error_eV": 0.19, "band_gap_with_spin_orbit_eV": 7.81, "band_gap_in_r²SCAN_eV": 4.28, "quasiparticle_weight_at_valence_top": 0.79, "quasiparticle_weight_at_conduction_bottom": 0.87}, "ground_state": {"method": "r²SCAN+U+rVV10", "program": "our DFT code", "energy_above_hull_meV_per_atom": 0, "band_gap_eV": 5.17, "magnetic_order": "antiferromagnetic"}, "notes_on_the_results": {"notes": ["By their charge within the atoms' spheres, the states at the top are 69% Mn d and 20% O p, and those at the bottom 16% O s. At the bottom, most of the charge lies between the spheres. At the k-points that were calculated, the lowest empty level with 35% or more of its charge in d orbitals lies 0.91 eV above the bottom. It has 80% in them, with most on Mn. In r²SCAN a d level is the lowest. In these runs r²SCAN's own gap is 4.28 eV, and these two states lie 4.66 eV apart in it. The electrons' permittivity ε∞, in the RPA on r²SCAN's orbitals, is 2.2 on the finest mesh. The quasiparticles' weights Z are 0.79 at the top and 0.87 at the bottom.", "Convergence: meshes of 8 and 12 k-points, with the screening and the empty bands cut off at 100 eV, put the two edge states 7.74 eV apart. Extrapolating the mesh changes that by −0.05 eV, and extrapolating the basis by +0.12 eV. These steps are numerical, and only their sum is G₀W₀'s gap. The basis's effect was found on a coarse mesh, in the chemical cell with parallel spins, with cutoffs of up to 370 eV, and carried to these states by a fit on their orbitals. The gap's numerical error is about ±0.19 eV, mostly from the basis.", "With spin–orbit coupling and the spins along c, the gap is 7.81 eV and the lowest empty d level lies 0.90 eV above the bottom. The shifts are those of like states in self-consistent r²SCAN+U, at the edges' k-points and others near them in energy. That run has a U of 4 eV, starts from the collinear filling of the d orbitals, and tries no other."]}, "run_times": {"this_property": ["Our DFT code, r²SCAN+U+rVV10 single point with band energies (22 atoms, 144 k-points, bands at 4 k-points, spin-polarised): 9 s on 16 vCPUs (AMD EPYC)."]}}